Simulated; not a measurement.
{"series": "Ions by the loss of NtBu from Nb(NtBu)X3, in the gas", "what_changes": "the ligand X", "about": "These values are gathered from the members' own records, and the series may have further members that aren't given here. A pair of members is compared in the methods that have both. The methods disagree on it if two put it in opposite orders, each by more than any stated margin, and it's otherwise too close to tell if one is within that margin. Signs are counted likewise. A percentage is null where the mean size is within the margin. Agreement between methods doesn't show that they're right.", "quantities": [{"quantity": "the threshold at 0 K of dissociative attachment, with the electron on what is lost, in eV", "methods_and_checks": ["A threshold is the least energy that an electron has to bring for the parts at rest, with no barrier or resonance calculated, and a negative one means that the step gives out energy. Single points in PySCF, in a triple-zeta basis with diffuse functions (quadruple zeta for CCSD(T)), on ωB97X-D3(BJ) structures, with a shared spin–orbit shift and, unless the value is vertical, zero-point energy. A member may never have been made. Each ion has the lowest form that any start reached. Other isomers weren't searched for, and may lie lower. Thresholds of attachment aren't checked against measurements."], "members": [{"member": "e⁻ + Nb(NtBu)H3 → NbH3 + NtBu⁻ (X = H)", "note": "ωB97M-V is 0.52 eV from CCSD(T) for this value, so the main value is unsure. NbH3 keeps 1 imaginary mode, of up to 93i cm⁻¹, which pushing the atoms that way didn't remove.", "ωB97M-V": 5.49, "PBE0-D3(BJ)": 5.57, "r²SCAN-D4": 5.56, "B2GP-PLYP-D3(BJ)": 6.16, "CCSD(T)": 6.01}, {"member": "e⁻ + Nb(NtBu)F3 → NbF3 + NtBu⁻ (X = F)", "note": "The singlet of NbF3 lies too close to its triplet to be sure of its spin.", "ωB97M-V": 5.23, "PBE0-D3(BJ)": 5.32, "r²SCAN-D4": 5.33, "B2GP-PLYP-D3(BJ)": 5.77}, {"member": "e⁻ + Nb(NtBu)Cl3 → NbCl3 + NtBu⁻ (X = Cl)", "note": "The double hybrid lies 0.60 eV outside the other functionals' range for this value. Either side may be wrong, as where one determinant describes a species badly.", "ωB97M-V": 5.18, "PBE0-D3(BJ)": 5.29, "r²SCAN-D4": 5.29, "B2GP-PLYP-D3(BJ)": 5.89}, {"member": "e⁻ + Nb(NtBu)Br3 → NbBr3 + NtBu⁻ (X = Br)", "note": "The double hybrid lies 0.65 eV outside the other functionals' range for this value. Either side may be wrong, as where one determinant describes a species badly.", "ωB97M-V": 5.19, "PBE0-D3(BJ)": 5.31, "r²SCAN-D4": 5.29, "B2GP-PLYP-D3(BJ)": 5.95}, {"member": "e⁻ + Nb(NtBu)(NEt2)3 → Nb(NEt2)3 + NtBu⁻ (X = NEt2, diethylamido)", "ωB97M-V": 5.32, "PBE0-D3(BJ)": 5.29, "r²SCAN-D4": 5.23, "B2GP-PLYP-D3(BJ)": 5.89}, {"member": "e⁻ + Nb(NtBu)(OH)3 → Nb(OH)3 + NtBu⁻ (X = OH, hydroxo)", "note": "The methods disagree on the spin of Nb(OH)3: the triplet is lower in PBE0-D3(BJ) and r²SCAN-D4, by up to 0.15 eV. The relaxed Nb(OH)3 is taken as the singlet in every method. ωB97M-V lies 0.33 eV outside the other functionals' range for this value, so the main value is unsure. In smaller compounds of transition metals where it did so, CCSD(T) usually lay towards the others.", "ωB97M-V": 5.2, "PBE0-D3(BJ)": 5.53, "r²SCAN-D4": 5.58, "B2GP-PLYP-D3(BJ)": 5.76}], "agreement": {"margin": 0.05, "all methods": {"on_each_member's_sign": {"agree": 6, "disagree": 0}, "on_each_pair's_order": {"agree": 4, "disagree": 6, "too_close_to_tell": 5}}, "PBE0-D3(BJ) against ωB97M-V": {"on_each_member's_sign": {"agree": 6, "disagree": 0}, "on_each_pair's_order": {"agree": 4, "disagree": 1, "too_close_to_tell": 10}, "mean_difference": 0.117, "mean_absolute_difference_as_percent_of_the_mean_size": 2.4, "mean_absolute_difference_in_changes_between_members_as_percent_of_their_mean_size": 98.5}, "r²SCAN-D4 against ωB97M-V": {"on_each_member's_sign": {"agree": 6, "disagree": 0}, "on_each_pair's_order": {"agree": 4, "disagree": 4, "too_close_to_tell": 7}, "mean_difference": 0.112, "mean_absolute_difference_as_percent_of_the_mean_size": 2.7, "mean_absolute_difference_in_changes_between_members_as_percent_of_their_mean_size": 125.4}, "B2GP-PLYP-D3(BJ) against ωB97M-V": {"on_each_member's_sign": {"agree": 6, "disagree": 0}, "on_each_pair's_order": {"agree": 7, "disagree": 1, "too_close_to_tell": 7}, "mean_difference": 0.635, "mean_absolute_difference_as_percent_of_the_mean_size": 12.1, "mean_absolute_difference_in_changes_between_members_as_percent_of_their_mean_size": 83.8}}}, {"quantity": "the threshold at 0 K of dissociative ionisation, in eV", "methods_and_checks": ["A threshold is the least energy that an electron has to bring for the parts at rest, with no barrier or resonance calculated, and a negative one means that the step gives out energy. Single points in PySCF, in a triple-zeta basis with diffuse functions (quadruple zeta for CCSD(T)), on ωB97X-D3(BJ) structures, with a shared spin–orbit shift and, unless the value is vertical, zero-point energy. A member may never have been made. Each ion has the lowest form that any start reached. Other isomers weren't searched for, and may lie lower. The check that follows covers only the members that are marked as within it. On 16 measured thresholds of dissociative ionisation (of halomethanes, three hydrides and three carbonyls), ωB97M-V is off by a mean of 0.25 eV (2.1%), which passes the limit of 3% that was set beforehand, as do its trends."], "members": [{"member": "e⁻ + Nb(NtBu)H3 → NbH3⁺ + NtBu + 2 e⁻ (X = H)", "note": "ωB97M-V is 0.55 eV from CCSD(T) for this value, so the main value is unsure. CCSD(T) is unsure, since its triples move it by 0.67 eV for this value.", "ωB97M-V": 13.78, "PBE0-D3(BJ)": 13.84, "r²SCAN-D4": 13.97, "B2GP-PLYP-D3(BJ)": 14.4, "CCSD(T)": 14.33}, {"member": "e⁻ + Nb(NtBu)F3 → NbF3⁺ + NtBu + 2 e⁻ (X = F)", "ωB97M-V": 13.84, "PBE0-D3(BJ)": 13.86, "r²SCAN-D4": 13.8, "B2GP-PLYP-D3(BJ)": 14.31}, {"member": "e⁻ + Nb(NtBu)Cl3 → NbCl3⁺ + NtBu + 2 e⁻ (X = Cl)", "ωB97M-V": 13.56, "PBE0-D3(BJ)": 13.5, "r²SCAN-D4": 13.44, "B2GP-PLYP-D3(BJ)": 14.04}, {"member": "e⁻ + Nb(NtBu)Br3 → NbBr3⁺ + NtBu + 2 e⁻ (X = Br)", "ωB97M-V": 13.38, "PBE0-D3(BJ)": 13.26, "r²SCAN-D4": 13.19, "B2GP-PLYP-D3(BJ)": 13.78}, {"member": "e⁻ + Nb(NtBu)(NEt2)3 → Nb(NEt2)3⁺ (rearranged) + NtBu + 2 e⁻ (X = NEt2, diethylamido)", "note": "Nb(NEt2)3⁺ has 1 new Nb–C contact at a bonding distance (2.60 Å). So this value isn't comparable with an intact ion's.", "ωB97M-V": 10.46, "PBE0-D3(BJ)": 10.29, "r²SCAN-D4": 10.26, "B2GP-PLYP-D3(BJ)": 10.78}, {"member": "e⁻ + Nb(NtBu)(OH)3 → Nb(OH)3⁺ + NtBu + 2 e⁻ (X = OH, hydroxo)", "ωB97M-V": 11.85, "PBE0-D3(BJ)": 11.85, "r²SCAN-D4": 11.86, "B2GP-PLYP-D3(BJ)": 12.24}], "agreement": {"margin": 0.05, "all methods": {"on_each_member's_sign": {"agree": 6, "disagree": 0}, "on_each_pair's_order": {"agree": 14, "disagree": 1}}, "PBE0-D3(BJ) against ωB97M-V": {"on_each_member's_sign": {"agree": 6, "disagree": 0}, "on_each_pair's_order": {"agree": 14, "disagree": 0, "too_close_to_tell": 1}, "mean_difference": -0.045, "mean_absolute_difference_as_percent_of_the_mean_size": 0.6, "mean_absolute_difference_in_changes_between_members_as_percent_of_their_mean_size": 7.1}, "r²SCAN-D4 against ωB97M-V": {"on_each_member's_sign": {"agree": 6, "disagree": 0}, "on_each_pair's_order": {"agree": 14, "disagree": 1}, "mean_difference": -0.0583, "mean_absolute_difference_as_percent_of_the_mean_size": 1.0, "mean_absolute_difference_in_changes_between_members_as_percent_of_their_mean_size": 11.5}, "B2GP-PLYP-D3(BJ) against ωB97M-V": {"on_each_member's_sign": {"agree": 6, "disagree": 0}, "on_each_pair's_order": {"agree": 14, "disagree": 1}, "mean_difference": 0.447, "mean_absolute_difference_as_percent_of_the_mean_size": 3.5, "mean_absolute_difference_in_changes_between_members_as_percent_of_their_mean_size": 8.0}}}, {"quantity": "the threshold at 0 K of dissociative attachment, with the electron on what remains, in eV", "methods_and_checks": ["A threshold is the least energy that an electron has to bring for the parts at rest, with no barrier or resonance calculated, and a negative one means that the step gives out energy. Single points in PySCF, in a triple-zeta basis with diffuse functions (quadruple zeta for CCSD(T)), on ωB97X-D3(BJ) structures, with a shared spin–orbit shift and, unless the value is vertical, zero-point energy. A member may never have been made. Each ion has the lowest form that any start reached. Other isomers weren't searched for, and may lie lower. Thresholds of attachment aren't checked against measurements."], "members": [{"member": "e⁻ + Nb(NtBu)H3 → NbH3⁻ + NtBu (X = H)", "note": "ωB97M-V is 0.51 eV from CCSD(T) for this value, so the main value is unsure. CCSD(T) is unsure, since its triples move it by 0.64 eV for this value. Its own record has more doubts.", "ωB97M-V": 4.45, "PBE0-D3(BJ)": 4.39, "r²SCAN-D4": 4.4, "B2GP-PLYP-D3(BJ)": 5.13, "CCSD(T)": 4.95}, {"member": "e⁻ + Nb(NtBu)F3 → NbF3⁻ + NtBu (X = F)", "note": "The methods disagree on the spin of NbF3⁻: the quartet is lower in PBE0-D3(BJ) and r²SCAN-D4, by up to 0.12 eV. The relaxed NbF3⁻ is taken as the doublet in every method.", "ωB97M-V": 4.45, "PBE0-D3(BJ)": 4.61, "r²SCAN-D4": 4.7, "B2GP-PLYP-D3(BJ)": 4.96}, {"member": "e⁻ + Nb(NtBu)Cl3 → NbCl3⁻ + NtBu (X = Cl)", "ωB97M-V": 3.29, "PBE0-D3(BJ)": 3.38, "r²SCAN-D4": 3.56, "B2GP-PLYP-D3(BJ)": 4.08}, {"member": "e⁻ + Nb(NtBu)Br3 → NbBr3⁻ + NtBu (X = Br)", "ωB97M-V": 3.08, "PBE0-D3(BJ)": 3.22, "r²SCAN-D4": 3.39, "B2GP-PLYP-D3(BJ)": 3.99}, {"member": "e⁻ + Nb(NtBu)(NEt2)3 → Nb(NEt2)3⁻ + NtBu (X = NEt2, diethylamido)", "note": "The double hybrid lies 0.72 eV outside the other functionals' range for this value. Either side may be wrong, as where one determinant describes a species badly.", "ωB97M-V": 5.28, "PBE0-D3(BJ)": 5.18, "r²SCAN-D4": 5.23, "B2GP-PLYP-D3(BJ)": 6.0}, {"member": "e⁻ + Nb(NtBu)(OH)3 → Nb(OH)3⁻ + NtBu (X = OH, hydroxo)", "note": "In the reference determinant of B2GP-PLYP-D3(BJ), Nb(OH)3⁻ is a mixture of spins (⟨S²⟩ is 1.23, against 0.75 for a pure doublet), which makes B2GP-PLYP-D3(BJ) less sure.", "ωB97M-V": 5.2, "PBE0-D3(BJ)": 5.24, "r²SCAN-D4": 5.3, "B2GP-PLYP-D3(BJ)": 5.75}], "agreement": {"margin": 0.05, "all methods": {"on_each_member's_sign": {"agree": 6, "disagree": 0}, "on_each_pair's_order": {"agree": 13, "disagree": 2}}, "PBE0-D3(BJ) against ωB97M-V": {"on_each_member's_sign": {"agree": 6, "disagree": 0}, "on_each_pair's_order": {"agree": 13, "disagree": 1, "too_close_to_tell": 1}, "mean_difference": 0.045, "mean_absolute_difference_as_percent_of_the_mean_size": 2.3, "mean_absolute_difference_in_changes_between_members_as_percent_of_their_mean_size": 11.7}, "r²SCAN-D4 against ωB97M-V": {"on_each_member's_sign": {"agree": 6, "disagree": 0}, "on_each_pair's_order": {"agree": 13, "disagree": 1, "too_close_to_tell": 1}, "mean_difference": 0.138, "mean_absolute_difference_as_percent_of_the_mean_size": 4.0, "mean_absolute_difference_in_changes_between_members_as_percent_of_their_mean_size": 17.4}, "B2GP-PLYP-D3(BJ) against ωB97M-V": {"on_each_member's_sign": {"agree": 6, "disagree": 0}, "on_each_pair's_order": {"agree": 14, "disagree": 0, "too_close_to_tell": 1}, "mean_difference": 0.693, "mean_absolute_difference_as_percent_of_the_mean_size": 16.2, "mean_absolute_difference_in_changes_between_members_as_percent_of_their_mean_size": 16.5}}}]}